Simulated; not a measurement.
{"formula": "RbZr2(AsO4)3", "space_group": "R-3c", "property": "electric field gradients and quadrupole couplings", "method": {"name": "r²SCAN", "program": "dft", "known_error": "In our tests on 74 crystals, 83 quadrupole couplings of various elements lay typically 10% from the measured ones, and within 25% four times in five, though small ones can be far off."}, "notes": ["The gradients are for atoms at rest. Vzz is the tensor's principal value of largest size. A coupling is the size of eQVzz/h, for the isotope's tabulated quadrupole moment Q (Stone, IAEA, INDC(NDS)-0833, 2021). A site's number counts its element's sites in the structure's order.", "The remaining notes are on the crystal's structure and ground state.", "The gap in r²SCAN is typically 20 to 30% too narrow, by our tests."], "structure": {"cell": {"a": 9.046, "c": 25.158}, "sites": [["Rb", "6b", 0, 0, 0], ["Zr", "12c", 0, 0, 0.1491], ["As", "18e", 0.281, 0, 0.25], ["O", "36f", 0.03, 0.195, 0.9014], ["O", "36f", 0.0576, 0.2091, 0.197]], "relaxed_in": "r²SCAN", "starting_structure": "a calculated one from the Materials Project"}, "values": {"sites": {"Rb": {"Vzz_1e21_V_per_m2": -6.99, "asymmetry": 0.0, "isotope": "87Rb", "quadrupole_coupling_size_MHz": 22.6, "highest_NQR_line_MHz": 11.3}, "Zr": {"Vzz_1e21_V_per_m2": -1.76, "asymmetry": 0.0, "isotope": "91Zr", "quadrupole_coupling_size_MHz": 7.48, "highest_NQR_line_MHz": 2.25}, "As": {"Vzz_1e21_V_per_m2": -0.84, "asymmetry": 0.16, "Vzz_axis": "at 44° to its shortest bond (to O)", "isotope": "75As", "quadrupole_coupling_size_MHz": 6.34, "highest_NQR_line_MHz": 3.18}, "O1": {"Vzz_1e21_V_per_m2": 12.8, "asymmetry": 0.08, "isotope": "17O", "quadrupole_coupling_size_MHz": 7.93, "highest_NQR_line_MHz": 2.38}, "O2": {"Vzz_1e21_V_per_m2": 12.8, "asymmetry": 0.05, "isotope": "17O", "quadrupole_coupling_size_MHz": 7.94, "highest_NQR_line_MHz": 2.38}}}, "ground_state": {"method": "r²SCAN", "program": "dft", "energy_above_hull_meV_per_atom": 0, "magnetic_order": "none"}, "notes_on_the_results": {"notes": ["By Löwdin's projections, As's p orbital along the axis of Vzz holds 0.65 electrons, and the two across it 0.65 each on average. These counts move charge from anions to cations, so they compare only between sites with like neighbours, and to about 0.03 electron. In our tests an imbalance of under 0.2 electron followed the gradient poorly."]}, "run_times": {"this_property": ["r²SCAN single point with electric field gradients (36 atoms, 4×4×4 k-mesh): 11 s on 16 vCPUs (AMD EPYC).", "r²SCAN single point (36 atoms, 4×4×4 k-mesh): 19 s on 16 vCPUs (AMD EPYC).", "Together these used 8.0 vCPU-minutes."]}}